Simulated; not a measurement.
{"formula": "C10H8Cl3NOS", "space_group": "P-1", "property": "effective masses", "method": {"name": "r²SCAN+rVV10 without spin–orbit coupling or phonons, as the bare bands' conductivity masses, averaged over each edge's carriers at 300 K", "program": "The DFT code and BoltzTraP2 26.3.1"}, "notes": ["A carrier's mass is the harmonic mean over directions.", "The distance to the next band is the least at one k-point, among the states within 0.1 eV of the edge.", "A density-of-states mass gives the effective density of states at 300 K, and can lie under the conductivity mass where a band isn't parabolic.", "Coordinates of k are in the reciprocal axes of the conventional cell.", "The remaining notes are on the crystal's structure and ground state.", "In a crystal of molecules, the gap in r²SCAN+rVV10 was typically 35 to 45% narrower than by G₀W₀ in our tests."], "structure": {"cell": {"a": 6.143, "b": 9.407, "c": 10.396, "alpha": 102.57, "beta": 90.68, "gamma": 99.55}, "sites": [["C", "2i", 0.0538, 0.1377, 0.4267], ["C", "2i", 0.028, 0.0979, 0.8209], ["C", "2i", 0.059, 0.2806, 0.5272], ["C", "2i", 0.0722, 0.2406, 0.8987], ["C", "2i", 0.1886, 0.0457, 0.7388], ["C", "2i", 0.2767, 0.3294, 0.8979], ["C", "2i", 0.299, 0.8061, 0.6275], ["C", "2i", 0.3154, 0.72, 0.7381], ["C", "2i", 0.3946, 0.1336, 0.7376], ["C", "2i", 0.438, 0.2746, 0.8183], ["H", "2i", 0.0541, 0.7189, 0.0387], ["H", "2i", 0.1301, 0.9718, 0.177], ["H", "2i", 0.1102, 0.2654, 0.6233], ["H", "2i", 0.1773, 0.3685, 0.5007], ["H", "2i", 0.31, 0.4408, 0.9588], ["H", "2i", 0.4016, 0.6576, 0.1837], ["H", "2i", 0.4655, 0.8656, 0.6206], ["H", "2i", 0.52, 0.0947, 0.6733], ["O", "2i", 0.2034, 0.0661, 0.4186], ["N", "2i", 0.1381, 0.9031, 0.6519], ["S", "2i", 0.2174, 0.679, 0.4693], ["Cl", "2i", 0.0526, 0.6203, 0.7627], ["Cl", "2i", 0.4205, 0.843, 0.8901], ["Cl", "2i", 0.496, 0.4047, 0.3098]], "relaxed_in": "r²SCAN+rVV10", "starting_structure": "a measured one from the Crystallography Open Database"}, "values": {"electron_mass_mₑ": 3.5, "electron_masses_by_direction_mₑ": {"at 27° from the normal to the bc plane": 1.9, "at 8° from [1−1−1]": 3.4, "at 10° from [01−1]": 26}, "electron_density_of_states_mass_mₑ": 3.9, "effective_density_of_conduction_states_at_300_K_per_cm3": 1.9e+20, "conduction_bottom_at": "zone-boundary point k = (0, 0.5, −0.5)", "distance_to_the_next_conduction_band_eV": 0.12, "hole_mass_mₑ": 18, "hole_masses_by_direction_mₑ": {"at 19° from the normal to the ac plane": 11, "at 25° from [1−11]": 18, "at 4° from [10−1]": 50}, "hole_density_of_states_mass_mₑ": 14, "effective_density_of_valence_states_at_300_K_per_cm3": 1.3e+21, "valence_top_at": "zone-boundary point k = (0, 0.5, −0.5)", "distance_to_the_next_valence_band_eV": 0.0}, "ground_state": {"method": "r²SCAN+rVV10", "program": "dft", "energy_above_hull_meV_per_atom": 295, "magnetic_order": "none"}, "notes_on_the_results": {"notes": ["The remaining notes are on the crystal's structure and ground state.", "Its volume ends 7% smaller than in the measured structure from which it began. The calculation leaves out thermal and zero-point expansion."], "on_the_method": {"known_error": "We have no test on crystals of molecules or on bands as narrow as its electrons' and holes', whose masses depend strongly on the functional, and whose real carriers often hop as small polarons."}}, "run_times": {"this_property": ["r²SCAN+rVV10 single point with band energies, 5 runs (48 atoms, 20 k-points): from 19 s (bands at 52 k-points) to 1.8 min (bands at 320 k-points) on 16 vCPUs (Intel Xeon), summing to 4.2 min.", "BoltzTraP2, band interpolation and Boltzmann transport (48 atoms, 6 bands, 505 irreducible k-points): 3 s on 4 vCPUs (AMD EPYC).", "Together these used 67 vCPU-minutes."]}}